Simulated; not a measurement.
{"formula": "K3PaGe2Te6", "space_group": "C2/m", "property": "Bader charges", "method": {"name": "r²SCAN+rVV10, with Bader's analysis of the density", "program": "our DFT code", "known_error": "In our tests on over 100 crystals, our DFT code's and VASP's mean charges of an element differed by 0.01 e in the median, and by about 0.3 e at most, in perchlorates, where our DFT code's match a calculation with all the electrons."}, "notes": ["A Bader charge is not an oxidation state: in a salt it's usually smaller, and in an alloy it also counts how the atoms share the space.", "Our own script averages the atoms' charges, and gives any maximum of the density on a bond between two like atoms of a non-metal or metalloid to those atoms.", "The values leave out spin–orbit coupling.", "The remaining notes are on the crystal's structure and ground state.", "Few compounds of Pa have been made, so a missing competing phase is likelier than usual.", "Without spin–orbit coupling, a narrow gap in r²SCAN+rVV10 of a compound of Sb, Te, Hg or Tl can be too wide as well as too narrow.", "With spin–orbit coupling a gap in r²SCAN+rVV10 is usually too narrow, so it needn't be nearer the real one than the gap without."], "values": {"mean_charges_e": {"K": 0.78, "Pa": 1.9, "Ge": 0.55, "Te": -0.89}, "mean_basin_volumes_Å3": {"K": 22.5, "Pa": 22.5, "Ge": 20.6, "Te": 45.9}}, "structure": {"cell": {"a": 7.675, "b": 13.291, "c": 8.369, "beta": 107.77}, "sites": [["K", "2a", 0, 0, 0], ["K", "4g", 0, 0.3314, 0], ["Pa", "2d", 0, 0.5, 0.5], ["Ge", "4h", 0, 0.1663, 0.5], ["Te", "4i", 0.2354, 0, 0.7016], ["Te", "8j", 0.2329, 0.334, 0.7011]], "relaxed_in": "r²SCAN+rVV10", "starting_structure": "a calculated one from the Alexandria database"}, "ground_state": {"method": "r²SCAN+rVV10", "program": "our DFT code", "energy_above_hull_meV_per_atom": 20, "magnetic_order": "none"}, "run_times": {"this_property": ["Our DFT code, r²SCAN+rVV10 single point with Bader charges (12 atoms, 100 k-points): 23 s on 16 vCPUs (Intel Xeon)."]}}